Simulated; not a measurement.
{"formula": "YMnPdSi2", "space_group": "I-4m2", "property": "a calculation that gave no result", "of": {"calculation": "magnetocrystalline anisotropy", "settings": {"functional": "r2SCAN", "self-consistent": false}}, "method": {"name": "magnetocrystalline anisotropy, for the crystal as relaxed in r²SCAN", "program": "dft"}, "notes": ["The remaining notes are on the crystal's structure and ground state.", "r²SCAN can give a metal moments that are too large, or that the real one lacks, and can choose the wrong order."], "caution": "The crystal's structure or ground state is in some doubt; see the notes after the results.", "structure": {"cell": {"a": 4.039, "c": 10.401}, "sites": [["Y", "2a", 0, 0, 0], ["Mn", "2c", 0, 0.5, 0.25], ["Pd", "2d", 0, 0.5, 0.75], ["Si", "4e", 0, 0, 0.3873]], "relaxed_in": "r²SCAN", "starting_structure": "a calculated one from the Open Quantum Materials Database"}, "ground_state": {"method": "r²SCAN", "program": "dft", "energy_above_hull_meV_per_atom": 0, "magnetic_order": "antiferromagnetic"}, "notes_on_the_results": {"notes": ["The anisotropy is not settled, since spin–orbit coupling cants the spins or mixes the levels too strongly for second variation to hold. Second variation gives K = 33719.05 MJ/m³, which isn't given as a value. Spin–orbit coupling is added to the collinear state by second variation. In r²SCAN the spin moments within atomic spheres are Mn ±3.54; Pd ±0.06; Si ±0.05 and 0.00 μB. The finest k-mesh has 1,152 points, with 186 empty bands and a smearing of 0.1 eV.", "The remaining notes are on the crystal's structure and ground state.", "In its magnetic order, a distortion strains the crystal by up to 0.5%, which is averaged out in the structure that is given."]}, "run_times": {"this_calculation": ["r²SCAN single point with force-theorem magnetic anisotropy, 2 runs (20 atoms, 144 k-points, spin-polarised): 3.9 min and 15 min (1,152-point k-mesh for the non-self-consistent bands) on 16 vCPUs (Intel Xeon).", "pymatgen, Ewald sums of magnetic dipoles: 1 s on 4 vCPUs (AMD EPYC).", "Together these used 5.1 vCPU-hours."]}}